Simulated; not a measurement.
{"formula": "ScNbRh6", "space_group": "P-6m2", "property": "relaxed structure and formation energy", "method": {"name": "r²SCAN", "program": "dft", "known_error": "On alloys and other crystals with few anions or none in our tests, it missed measured formation enthalpies by 0.05 eV per atom and volumes by 1.5% on average. Its competing phases and elements may have used any of our builds. Put on one zero, their energies agreed within 0.13 meV per atom in nine of ten, but about one magnetic run in fifty ended in another state."}, "notes": ["A learned potential took the relaxation's first steps, and DFT finished it. No distortion of lower symmetry was looked for, except any that an order of spins or orbitals brings, so the crystal may be unstable against one.", "The hull is built from a list of measured and predicted phases of these elements, in the same method. Most of those were relaxed by a learned potential and then loosely by DFT, which in a few left the potential's cell as it was.", "In our tests the cohesive energies of 22 transition metals missed by 0.4 eV per atom on average, and a compound carries its elements' errors in proportion.", "The states at the Fermi level are averaged over about 0.1 eV.", "A label such as Rh1 counts that element's sites, in the structure's order.", "The formation energy is relative to hcp Sc (ferromagnetic in r²SCAN, unlike the real metal; the moments lower that metal by about 40 meV per Sc atom), bcc Nb and fcc Rh."], "structure": {"cell": {"a": 5.546, "c": 4.401}, "sites": [["Sc", "1a", 0, 0, 0], ["Nb", "1d", "1/3", "2/3", 0.5], ["Rh", "3j", 0.5014, 0.4986, 0], ["Rh", "3k", 0.83, 0.17, 0.5]], "relaxed_in": "r²SCAN", "before_relaxation": {"source": "a calculated one from the Alexandria database", "space_group": "P-6m2", "cell": {"a": 5.594, "c": 4.449}, "sites": [["Sc", "1a", 0, 0, 0], ["Nb", "1d", "1/3", "2/3", 0.5], ["Rh", "3j", 0.5013, 0.4987, 0], ["Rh", "3k", 0.8308, 0.1692, 0.5]]}}, "values": {"formation_energy_eV_per_atom": -0.593, "energy_above_hull_meV_per_atom": 30, "cohesive_energy_eV_per_atom": 5.98, "band_gap_eV": 0.0, "states_at_fermi_level_per_eV_per_atom": 0.65, "unenhanced_sommerfeld_coefficient_mJ_per_K2_per_mol_of_atoms": 1.54, "density_g_per_cm3": 10.7, "volume_Å3_per_atom": 14.65, "magnetic_order": "none", "dimensions_of_bonding": 3, "is_polar": false, "nearest_neighbours_Å": {"Rh–Rh": 2.71, "Nb–Rh": 2.73, "Sc–Rh": 2.74}, "neighbours": {"Sc": "12 Rh (6 at 2.74 and 6 at 2.77 Å) [anticuboctahedron]", "Nb": "12 Rh (6 at 2.73 and 6 at 2.77 Å) [anticuboctahedron]", "Rh1": "8 Rh (4 at 2.71, 2 at 2.75 and 2 at 2.80 Å), 2 Nb at 2.73 Å and 2 Sc at 2.77 Å [anticuboctahedron]", "Rh2": "8 Rh (4 at 2.71, 2 at 2.72 and 2 at 2.83 Å), 2 Sc at 2.74 Å and 2 Nb at 2.77 Å [anticuboctahedron]"}, "shortest_distances_of_other_pairs_Å": {"Sc–Nb": 3.88}, "lowest_mixture_of_other_formulas": [{"formula": "NbRh3", "space_group": "P6_3/mmc", "share_of_atoms": 0.5, "formation_energy_eV_per_atom": -0.582, "structure_is_from": "the Materials Project"}, {"formula": "ScRh3", "space_group": "Pm-3m", "share_of_atoms": 0.5, "formation_energy_eV_per_atom": -0.646, "structure_is_from": "the Materials Project"}], "energy_above_that_mixture_meV_per_atom": 21}, "notes_on_the_results": {"notes": ["The crystal lies 30 meV per atom above another structure of this formula, one built by analogy with a form of ScRh₆Ir, in space group Fm-3m. That structure has a formation energy of −0.623 eV per atom and 14.6 Å³ per atom, and is listed with 8 atoms in its primitive cell. On its own mesh of k-points, that structure's gap is zero in r²SCAN.", "No lower state came from starting with parallel spins."]}, "run_times": {"relaxation_and_ground_state": ["The learned potential PET-MAD, first guess at the structure, which DFT may not use (8 atoms): 12 s on 4 vCPUs (Intel Xeon).", "r²SCAN single point, 5 runs (8 atoms): from 9 s (80 k-points, spin-polarised) to 20 s (392 k-points, spin-polarised, light settings) on 4 vCPUs, summing to 68 s.", "r²SCAN relaxation (8 atoms, 441 k-points, 5 steps): 20 s on 4 vCPUs (Intel Xeon).", "r²SCAN single point with band energies (8 atoms, 441 k-points, bands at 166 k-points): 26 s on 4 vCPUs (AMD EPYC).", "Together these used 8.4 vCPU-minutes."]}}